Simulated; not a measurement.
{"formula": "Co2Mn3Sn(PO4)6", "space_group": "P1", "property": "band gap", "method": {"name": "HSE06, without phonons or spin–orbit coupling, but for the values that name the coupling", "program": "dft", "known_error": "In our tests on 44 magnetic insulators of 3d metals, HSE06 missed the measured gap, mostly an edge of absorption, by 0.7 eV on average, and was usually too wide."}, "notes": ["The least direct gap is taken within one spin.", "That is with the moments along c, and is only an estimate, since a magnet's band edges may be other states in the two methods.", "Coordinates of k are in the reciprocal axes of the conventional cell.", "The remaining notes are on the crystal's structure and ground state.", "r²SCAN+U can choose the wrong magnetic order, or give one to a crystal that really has none.", "With a U, an order of the d orbitals can distort a crystal far more than it really does."], "caution": "The crystal's structure or ground state is in some doubt; see the notes after the results.", "values": {"band_gap_eV": 1.95, "gap_type": "between opposite spins", "valence_top_at": "zone-boundary point k = (−0.5, 0.5, 0.5)", "conduction_bottom_at": "zone-boundary point k = (0.5, 0, 0)", "least_direct_gap_eV": 2.75, "least_direct_gap_at": "zone-boundary point k = (0.5, 0, 0)", "band_gap_with_spin_orbit_eV": 1.95, "sizes_of_the_largest_moments_within_atomic_spheres_μB": {"Mn": 3.29, "Co": 2.67}}, "structure": {"cell": {"a": 8.391, "b": 8.396, "c": 8.548, "alpha": 90.92, "beta": 119.13, "gamma": 119.18}, "sites": [["Co", "1a", 0, 0, 0], ["Co", "1a", 0.0153, 0.5037, 0.5095], ["Mn", "1a", 0.2862, 0.3552, 0.6467], ["Mn", "1a", 0.2919, 0.8659, 0.1449], ["Mn", "1a", 0.7195, 0.1485, 0.8622], ["Sn", "1a", 0.7186, 0.6466, 0.362], ["P", "1a", 0.1968, 0.4628, 0.2438], ["P", "1a", 0.2207, 0.964, 0.4664], ["P", "1a", 0.5039, 0.7581, 0.9562], ["P", "1a", 0.506, 0.2521, 0.0488], ["P", "1a", 0.7843, 0.5401, 0.7516], ["P", "1a", 0.8034, 0.0559, 0.5568], ["O", "1a", 0.0195, 0.2606, 0.0817], ["O", "1a", 0.044, 0.7606, 0.4507], ["O", "1a", 0.1589, 0.4491, 0.4014], ["O", "1a", 0.1764, 0.1102, 0.5006], ["O", "1a", 0.1828, 0.6229, 0.1764], ["O", "1a", 0.1873, 0.9485, 0.2711], ["O", "1a", 0.3227, 0.0875, 0.0648], ["O", "1a", 0.333, 0.5944, 0.7636], ["O", "1a", 0.3781, 0.8168, 0.9918], ["O", "1a", 0.3965, 0.3268, 0.9068], ["O", "1a", 0.414, 0.4876, 0.3032], ["O", "1a", 0.443, 0.0069, 0.6284], ["O", "1a", 0.5509, 0.4839, 0.6639], ["O", "1a", 0.5904, 0.0184, 0.399], ["O", "1a", 0.6253, 0.1854, 0.0064], ["O", "1a", 0.6391, 0.7092, 0.1199], ["O", "1a", 0.6861, 0.9238, 0.9382], ["O", "1a", 0.6931, 0.4102, 0.25], ["O", "1a", 0.8172, 0.3852, 0.8237], ["O", "1a", 0.8333, 0.5542, 0.5952], ["O", "1a", 0.835, 0.0731, 0.7538], ["O", "1a", 0.835, 0.8943, 0.5336], ["O", "1a", 0.9448, 0.7382, 0.9057], ["O", "1a", 0.9907, 0.2525, 0.5787]], "relaxed_in": "r²SCAN+U (U = 2.3 eV on Co and 1.7 eV on Mn)", "starting_structure": "a calculated one from the Alexandria database"}, "ground_state": {"method": "r²SCAN+U", "program": "dft", "energy_above_hull_meV_per_atom": 41, "band_gap_eV": 0.67, "band_gap_with_spin_orbit_eV": 0.67, "magnetic_order": "ferrimagnetic", "kind_of_order_is_decided_in_this_method": false}, "notes_on_the_results": {"notes": ["The valence top is in the majority spin, and the conduction bottom in the other.", "Spin–orbit coupling doesn't change the gap in r²SCAN+U on this structure, and so is taken not to change HSE06's.", "The remaining notes are on the crystal's structure and ground state.", "The crystal's relaxation began in space group R3 with 36 atoms in the primitive cell, and didn't keep that symmetry.", "The magnetic order is undecided, since the lowest states are too close to rank with confidence."]}, "run_times": {"this_property": ["HSE06 single point with band energies (36 atoms, 3×3×3 k-mesh, bands at 7 k-points, spin-polarised): 2.8 min on 32 vCPUs (AMD EPYC)."]}}